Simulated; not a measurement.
{"formula": "CeAgP4O12", "space_group": "P2_1/c", "property": "Bader charges", "method": {"name": "r²SCAN+U (U = 1 eV on Ce), with Bader's analysis of the density", "program": "our DFT code", "known_error": "In our tests on over 100 crystals, our DFT code's and VASP's mean charges of an element differed by 0.01 e in the median, and by about 0.3 e at most, in perchlorates, where our DFT code's match a calculation with all the electrons."}, "notes": ["Sites are numbered by element in the order of the structure's list, and are given only where an element's atoms differ by 0.05 e or more.", "A Bader charge is not an oxidation state: in a salt it's usually smaller, and in an alloy it also counts how the atoms share the space.", "Our own script averages the atoms' charges, and gives any maximum of the density on a bond between two like atoms of a non-metal or metalloid to those atoms.", "The remaining notes are on the crystal's structure and ground state.", "In our tests on UO₂, CeO₂ and CeF₃, the gap in r²SCAN+U was about 1 to 3 eV too narrow (against the measured gaps in Chen and Kaltsoyannis, J. Phys. Chem. C 126, 11426, 2022; Lukens et al., Chemical Science, 2023; and Itoh et al., Journal of Luminescence, 2009).", "r²SCAN+U can choose the wrong magnetic order, or give one to a crystal that really has none."], "caution": "The crystal's structure or ground state is in some doubt; see the notes after the results.", "values": {"mean_charges_e": {"Ag": 0.76, "Ce": 2.37, "P": 3.88, "O": -1.55}, "charges_of_unlike_sites_e": {"O1": -1.61, "O2": -1.52, "O3": -1.61, "O4": -1.53, "O5": -1.53, "O6": -1.54, "O7": -1.6, "O8": -1.53, "O9": -1.52, "O10": -1.6, "O11": -1.54, "O12": -1.53}, "mean_basin_volumes_Å3": {"Ag": 19.9, "Ce": 17.4, "P": 2.8, "O": 15.6}}, "structure": {"cell": {"a": 7.295, "b": 13.208, "c": 12.349, "beta": 125.54}, "sites": [["Ag", "4e", 0.0641, 0.2256, 0.0668], ["Ce", "4e", 0.4608, 0.2155, 0.9757], ["P", "4e", 0.0069, 0.5985, 0.2553], ["P", "4e", 0.1184, 0.6142, 0.7371], ["P", "4e", 0.3396, 0.627, 0.1947], ["P", "4e", 0.4298, 0.0882, 0.6977], ["O", "4e", 0.0788, 0.5144, 0.7926], ["O", "4e", 0.0881, 0.1426, 0.8957], ["O", "4e", 0.0964, 0.6213, 0.1667], ["O", "4e", 0.1913, 0.6033, 0.4007], ["O", "4e", 0.1953, 0.1642, 0.2949], ["O", "4e", 0.2153, 0.6901, 0.8458], ["O", "4e", 0.3015, 0.579, 0.7128], ["O", "4e", 0.323, 0.71, 0.1074], ["O", "4e", 0.347, 0.1595, 0.5843], ["O", "4e", 0.3521, 0.5227, 0.1335], ["O", "4e", 0.3623, 0.1066, 0.7891], ["O", "4e", 0.481, 0.1311, 0.1597]], "relaxed_in": "r²SCAN+U (U = 1 eV on Ce)", "starting_structure": "a calculated one from the Materials Project"}, "ground_state": {"method": "r²SCAN+U", "program": "our DFT code", "energy_above_hull_meV_per_atom": 0, "magnetic_order": "ferromagnetic", "kind_of_order_is_decided_in_this_method": false}, "notes_on_the_results": {"notes": ["The basins leave out 2% of the cell, where the density is under 0.001 electrons per bohr³.", "The remaining notes are on the crystal's structure and ground state.", "The magnetic order is undecided, since the lowest states are too close to rank with confidence."]}, "run_times": {"this_property": ["Our DFT code, r²SCAN+U single point with Bader charges (72 atoms, 40 k-points, spin-polarised): 6.0 min on 16 vCPUs (AMD EPYC)."]}}